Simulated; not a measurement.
{"formula": "Cs2KCuF6", "space_group": "Fm-3m", "property": "lattice thermal conductivity", "of": {"temperature_K": 600}, "method": {"name": "the phonons' Boltzmann equation with three-phonon, four-phonon and isotope scattering but none by spins, and wave-like tunnelling between branches, on forces from r²SCAN", "program": "The DFT code, phono3py 4.13 and FourPhonon 1.3, with our own scripts for the force constants", "known_error": "In our tests near 300 K, some in PBEsol, crystals that were too anharmonic for this method or had imaginary modes came out at 0.3 to 4 times the measured value."}, "notes": ["The crystal is taken as perfectly ordered, and any mixing of its elements on one kind of site, as in a solid solution, would usually lower the conductivity, and greatly if their masses differ widely.", "Wavevectors q are in the reciprocal axes of the conventional cell.", "The remaining notes are on the crystal's structure and ground state.", "r²SCAN can choose the wrong magnetic order, or give one to a crystal that really has none."], "caution": "Some of these results are doubtful; see the notes after them.", "structure": {"cell": {"a": 8.947}, "sites": [["Cs", "8c", 0.25, 0.25, 0.25], ["K", "4a", 0, 0, 0], ["Cu", "4b", 0.5, 0.5, 0.5], ["F", "24e", 0.2874, 0, 0]], "relaxed_in": "r²SCAN", "starting_structure": "a calculated one from the Materials Project"}, "values": {"conductivity_W_per_m_K": null}, "ground_state": {"method": "r²SCAN", "program": "dft", "energy_above_hull_meV_per_atom": 0, "magnetic_order": "antiferromagnetic"}, "notes_on_the_results": {"notes": ["The conductivity isn't settled, since in displacements as large as thermal motion's at 600 K the cubic forces are 35.5% of the harmonic ones, and we trust force constants of the lattice at rest only up to 30%. The fitted force constants give no imaginary phonon.", "Its phonons' widths are on average 16.6% of their frequencies, counting none as over 100%, where we trust this perturbation theory only up to 8%. Without four-phonon scattering, whose calculated rates are unsure once they are so high, the mean width would be 3.6%. The solution itself came to 0.75 W/(m K), as a mean over directions. That and the figures below may be far off, and count as no values. In our tests, crystals that were too anharmonic mostly came out at 0.4 to 0.9 times their measured conductivities, but CuI at 4 times. The force constants were fitted to the forces in 26 randomly displaced supercells, with Born charges found by perturbation theory with PBEsol+U, on the crystal as relaxed in that, with a U of 7 eV on Cu.", "The forces are those of the antiferromagnetic state that was calculated, at 0 K. Its spins then have less symmetry than the crystal, so the fit averages the force constants over their domains, and misses the harmonic forces by 0.6%. Heat that the spins carry is left out, and so is their scattering of phonons. That scattering would lower the lattice's part, above all where the spins are disordered. In our test at 300 K, MnF₂, MnO and MnTe, and NiO and Fe₂O₃ with a U, came out at 0.7 to 1.4 times their measured conductivities, but Cr₂O₃ at 3.4 times.", "The heat capacity is 2.25 MJ/(m³ K). In displacements as large as classical thermal motion's, the cubic forces are 35% of the harmonic ones. The strongest bonds set that figure, which says little of a loosely held atom. Over all the modes, most of which carry little heat, the phonons' widths are on average 16.6% of their frequencies, and would be 3.6% without four-phonon scattering. Four-phonon collisions make 30% of the scattering of those that carry the heat.", "Half of the heat is carried by phonons below 40 cm⁻¹, and nine tenths below 106, in a spectrum that reaches 505 and whose widest gap runs from 297 to 381. Half is carried by free paths of over 6.7 nm, in modes that hold 0.81% of the heat capacity. Half is carried by phonons that are faster than 1.9 km/s, and half by those that live longer than 3.4 ps. These medians follow whichever modes still carry the heat, so more scattering can raise them.", "By frequency, in steps of 20 cm⁻¹ from zero, the shares of the heat are 17, 31, 32, 6, 4, 4, 0, 1 and 2%, with 4% above 180. By branch, counted from the lowest at each wavevector, the first 6 carry 27, 26, 28, 1, 1 and 2%, and the other 24 together 14%.", "These are the 8 modes with the largest shares of the heat on this mesh of 729 wavevectors, each with its number of equivalent wavevectors, its frequency, speed and lifetime, and their joint share: branch 3 at q = (1/9, 1/9, 1/9), ×8, 26 cm⁻¹, 3.6 km/s, 6.6 ps, 7.5%; branch 1 at q = (1/9, 1/9, 1/9), ×8, 16 cm⁻¹, 2.2 km/s, 14 ps, 6.2%; branch 2 at q = (1/9, 1/9, 1/9), ×8, 16 cm⁻¹, 2.2 km/s, 14 ps, 6.2%; branch 3 at q = (1/3, 1/9, 1/9), ×24, 49 cm⁻¹, 2.8 km/s, 3.7 ps, 5.8%; branch 3 at q = (2/9, 0, 0), ×6, 33 cm⁻¹, 3.6 km/s, 6.5 ps, 5.2%; branch 3 at q = (2/9, 2/9, 0), ×12, 42 cm⁻¹, 3.2 km/s, 3.7 ps, 3.9%; branch 2 at q = (1/3, 1/9, 1/9), ×24, 29 cm⁻¹, 2.0 km/s, 3.5 ps, 2.7%; branch 1 at q = (1/3, 1/9, 1/9), ×24, 27 cm⁻¹, 1.9 km/s, 3.9 ps, 2.7%. The modes nearest Γ also stand for the longer waves that the mesh misses, so their shares, and those of the lowest frequencies, depend on the mesh. The four-phonon rates are sampled at random, so the lifetime and share of a mode that is scattered mostly that way can be far off.", "It would be 50% higher without four-phonon scattering, the same with one isotope of each element, and the same by relaxation times, which treat every collision as resisting the flow. Tunnelling between modes gives 31% of it, or 0.24 W/(m K), which is left out of the shares of the heat above. Our own correction for the longest sound waves, which phono3py's mesh samples poorly, gives 10% of the conductivity. In grains of 100 nm, whose walls scatter every phonon, it is 0.69 W/(m K), or 92% as much. That includes 0.24 W/(m K) of tunnelling, which was calculated again with the walls' scattering added to the modes' widths. Of the heat in those grains, tunnelling aside, half is carried below 42 cm⁻¹ and nine tenths below 109, and the lowest three branches carry 80%. Tunnelling isn't calculated again for the mean values without four-phonon scattering and with one isotope of each element, but is held at 0.24 W/(m K).", "By the fitted force constants, the lowest optical mode at Γ is 69 cm⁻¹, with 100% of its kinetic energy on Cs; and the lowest mode of the waves that double the cell, at L, is 54 cm⁻¹, moving the atoms mostly across the wavevector, with 82% of its kinetic energy on Cs and 11% on F. A mode can be low because its atoms are heavy, so these shares needn't show which atom is held most loosely.", "At 600 K its phonons are strongly damped. Heat then also shifts their frequencies, which is left out, and can change the value by a third or more.", "A separate calculation of its harmonic spectrum, by frozen waves, found no imaginary mode at its own wavevectors.", "The remaining notes are on the crystal's structure and ground state.", "Without a U, the gap in r²SCAN of a compound with moments on an open d shell can be several times too narrow."]}, "run_times": {"this_property": ["Drawing of randomly displaced supercells: 1 s on 4 vCPUs (AMD EPYC).", "r²SCAN single point, 30 runs (spin-polarised): from 15 s (60 atoms, 4 k-points) to 50 s (100 atoms, 4 k-points) on 16 vCPUs (AMD EPYC), summing to 14 min.", "PBEsol+U single point, 2 runs (20 atoms, spin-polarised): 13 s (32 k-points) and 20 s (108 k-points) on 4 vCPUs (AMD EPYC).", "PBEsol+U relaxation (20 atoms, 32 k-points, spin-polarised, 5 steps): 10 s on 16 vCPUs (AMD EPYC).", "PBEsol+U single point with band energies, 2 runs (20 atoms, 108 k-points, spin-polarised): 14 s (bands at 38 k-points) and 15 s (bands at 41 k-points) on 16 vCPUs (AMD EPYC).", "PBEsol+U DFPT permittivity and Born charges with their ground state (20 atoms, 49 k-points, 64-point k-mesh for the field's response in a reduced basis, spin-polarised): 3.0 min on 16 vCPUs (AMD EPYC).", "phono3py and FourPhonon, phonon Boltzmann transport with three-phonon scattering and randomly sampled four-phonon processes, after a fit of force constants to given forces (10 atoms, 729 three-phonon q-points): 36 s on 16 vCPUs (Intel Xeon).", "Together these used 4.8 vCPU-hours."]}}